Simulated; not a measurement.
{"formula": "Na3Y3NpTe8", "space_group": "R-3m", "property": "orbital make-up of the electronic states", "method": {"name": "r²SCAN+rVV10, with Löwdin's projections of the states", "program": "our DFT code", "known_error": "In our tests on 61 crystals, our DFT code and VASP agreed within 0.05 eV on a centre and 1 point on a share nine times in ten, but another choice of orbitals often changes a share by 10 to 60% of itself, and typically moves a centre by 0.1 eV, or by 0.3 for an early metal's d and 0.7 for a metal's p."}, "notes": ["Our DFT code projects the states on free atoms' orbitals, made orthogonal by Löwdin's method, and our own script averages over energy, so counts and shares are approximate.", "A shell's centre is the mean energy of the middle 80% of its filled states, over all its element's atoms, and its marks are the means around their 10% and 90% points. Its count includes its share of the bonds, so a formally empty shell has one too.", "Energies are from the valence-band top, and states are counted down to −12 eV, or −17 for Y 4d, Np 6d, Te 5s and Te 5p. A shell may have gaps between its marks, so its centre is a mean and needn't be a level. Weight in a distant band can pull a mark far out, and the centre too.", "In reality the 5f states of Np are much changed by spin–orbit coupling and by correlation, which are left out, so their figures are only a rough guide.", "The shares of the highest filled and the lowest empty state are means over any states that are degenerate with them. Those within 0.3 eV can differ, since a flatter band nearby can outweigh that state.", "The rest of the states lies in shells that aren't named, such as most elements' outer s, or in no orbital, as between the atoms. Most metals' empty p shells aren't projected on, so their neighbours' counts and shares take in part of that weight.", "The d shells of Y and Np are wide enough to take in part of the neighbours' states, so their weight in the filled states can be too high.", "These states are calculated without spin–orbit coupling, which would split Te 5p.", "The remaining notes are on the crystal's structure and ground state.", "A partly filled 5f shell has several states in r²SCAN, and a calculation can end in one that is up to 0.1 eV per atom above the lowest, with another gap and another ranking of the magnetic orders.", "The ground state's moments on neptunium are the spins alone, without the orbital moments that spin–orbit coupling brings. The real moments on neptunium, and their order, may be quite different, or they may vanish.", "With moments on an open 5f shell, the gap in r²SCAN+rVV10 was typically one to two thirds of HSE06's in our tests, both without spin–orbit coupling, which may narrow them.", "With spin–orbit coupling a gap in r²SCAN+rVV10 is usually too narrow, so it needn't be nearer the real one than the gap without.", "r²SCAN+rVV10 can choose the wrong magnetic order, or give one to a crystal that really has none."], "caution": "The crystal's structure or ground state is in some doubt; see the notes after the results.", "values": {"filled_shells": {"Y 4d": {"electrons_per_atom": 1.8, "centre_eV": null, "lower_mark_eV": null, "upper_mark_eV": -1.0}, "Np 6d": {"electrons_per_atom": 2.3, "centre_eV": null, "lower_mark_eV": null, "upper_mark_eV": -1.1}, "Np 5f": {"electrons_per_atom": 4.0, "centre_eV": -0.87, "lower_mark_eV": -1.6, "upper_mark_eV": -0.5}, "Te 5s": {"electrons_per_atom": 1.7, "centre_eV": -10.1, "lower_mark_eV": -10.5, "upper_mark_eV": -9.3}, "Te 5p": {"electrons_per_atom": 4.7, "centre_eV": -1.66, "lower_mark_eV": -2.9, "upper_mark_eV": -0.6}}, "shares_within_0.3_eV_of_the_valence_band_top_percent": {"Te 5p": 83, "Np 5f": 12, "Y 4d": 2, "Np 6d": 1, "the rest": 1}, "shares_within_0.3_eV_of_the_conduction_band_bottom_percent": {"Np 5f": 76, "Te 5p": 15, "Y 4d": 6, "Np 6d": 1, "the rest": 2}, "shares_of_the_highest_filled_state_percent": {"Te 5p": 87, "Np 5f": 12, "the rest": 1}, "shares_of_the_lowest_empty_state_percent": {"Np 5f": 86, "Y 4d": 8, "Te 5p": 5, "the rest": 1}, "other_spins_edge_below_the_valence_band_top_eV": 0.18, "other_spins_edge_above_the_conduction_band_bottom_eV": 0.91, "top_and_bottom_have_opposite_spins": true}, "structure": {"cell": {"a": 8.777, "c": 22.244}, "sites": [["Na", "9d", 0.5, 0, 0.5], ["Y", "9e", 0.5, 0, 0], ["Np", "3a", 0, 0, 0], ["Te", "6c", 0, 0, 0.2544], ["Te", "18h", 0.1667, 0.8333, 0.0783]], "relaxed_in": "r²SCAN+rVV10", "starting_structure": "a calculated one from the Alexandria database"}, "ground_state": {"method": "r²SCAN+rVV10", "program": "our DFT code", "energy_above_hull_meV_per_atom": 41, "magnetic_order": "ferromagnetic", "kind_of_order_is_decided_in_this_method": false}, "notes_on_the_results": {"notes": ["Part of Y 4d lies far down, among the s bands, which pull its lower mark down to −8.5 eV, and can pull its centre too, which comes out at −2.35 eV, so neither is given as a value.", "Part of Np 6d lies far down, among the s bands, which pull its lower mark down to −10.1 eV, and can pull its centre too, which comes out at −2.87 eV, so neither is given as a value.", "The remaining notes are on the crystal's structure and ground state.", "The magnetic order is undecided, since the states that were compared may fill their orbitals differently."]}, "run_times": {"this_property": ["Our DFT code, r²SCAN+rVV10 single point with density of states (15 atoms, 4×4×4 k-mesh, 8×8×8 k-mesh for the density of states, spin-polarised): 3.0 min on 16 vCPUs (Intel Xeon)."]}}